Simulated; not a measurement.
{"formula": "Na2PuSe3", "space_group": "C2/m", "property": "band gap", "method": {"name": "HSE06, without phonons or spin–orbit coupling", "program": "dft", "known_error": "We have no test on such magnets, and in our tests on four magnetic dioxides of actinides HSE06 missed the measured gap by 0.3 eV on average."}, "notes": ["Whether the gap is direct is judged in the zone of the magnetic cell, which is twice as large as the crystal's primitive cell and folds its bands.", "Spin–orbit coupling, which is left out, splits a partly filled f shell, and may change this gap markedly.", "The remaining notes are on the crystal's structure and ground state.", "A partly filled 5f shell has several states in r²SCAN, and a calculation can end in one that is up to 0.1 eV per atom above the lowest, with another gap and another ranking of the magnetic orders.", "r²SCAN puts the filled 5f levels of plutonium too high and the empty ones too low, so the real gap may be much wider than r²SCAN's.", "r²SCAN+rVV10 can choose the wrong magnetic order, or give one to a crystal that really has none."], "caution": "The crystal's structure or ground state is in some doubt; see the notes after the results.", "structure": {"cell": {"a": 7.183, "b": 12.602, "c": 7.195, "beta": 109.87}, "sites": [["Na", "2a", 0, 0, 0], ["Na", "2d", 0, 0.5, 0.5], ["Na", "4g", 0, 0.3403, 0], ["Pu", "4h", 0, 0.167, 0.5], ["Se", "4i", 0.226, 0, 0.7333], ["Se", "8j", 0.2461, 0.1767, 0.2671]], "relaxed_in": "r²SCAN+rVV10", "starting_structure": "a calculated one from the Alexandria database"}, "values": {"band_gap_eV": 1.29, "gap_type": "indirect", "least_direct_gap_eV": 1.45, "band_gap_with_spin_orbit_eV": null}, "ground_state": {"method": "r²SCAN+rVV10", "program": "dft", "energy_above_hull_meV_per_atom": 0, "band_gap_eV": 0.5, "band_gap_with_spin_orbit_eV": 0.38, "magnetic_order": "antiferromagnetic", "kind_of_order_is_decided_in_this_method": false}, "notes_on_the_results": {"notes": ["HSE06 with spin–orbit coupling isn't set up here for magnets. The change that the coupling makes in r²SCAN+rVV10 would leave a gap of 1.18 eV, but what it does to this partly filled shell there needn't hold in HSE06.", "The remaining notes are on the crystal's structure and ground state.", "The ground state's moments on plutonium are the spins alone, without the orbital moments that spin–orbit coupling brings. The real moments on plutonium, and their order, may be quite different, or they may vanish.", "The magnetic order is undecided, since the lowest states are too close to rank with confidence.", "The gap depends on the order: in r²SCAN+rVV10 and on the same k-points, another state, with a net moment of 4.0 μB per formula unit, has a gap that is 0.08 eV narrower.", "The ground state's band edges weren't searched for again with spin–orbit coupling, so its gap with that may be too wide."]}, "run_times": {"this_property": ["HSE06 single point with band energies (24 atoms, 12 k-points, bands at 5 k-points, spin-polarised): 18 min on 32 vCPUs (Intel Xeon).", "PBEsol+U single point, 2 runs (24 atoms, 4 k-points, spin-polarised): 52 to 97 s each on 4 vCPUs (Intel Xeon).", "PBEsol+U single point (24 atoms, 4 k-points, spin-polarised): 39 s on 16 vCPUs (AMD EPYC).", "PBEsol+U search for the lowest filling of the orbitals (24 atoms, 4 k-points, spin-polarised, light settings): 9.8 min on 16 vCPUs (Intel Xeon).", "HSE06 single point with band energies, with its SCF unconverged, 2 runs (24 atoms, 12 k-points, bands at 5 k-points, spin-polarised): 5.7 to 6.6 min each on 32 vCPUs (Intel Xeon).", "Together these used 19 vCPU-hours."]}}